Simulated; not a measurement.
{"material": "amorphous SiO₂/largely crystalline HfO₂ with an oxide layer of 75% Ta and 25% Lu", "family": "dipole layers between amorphous silica and largely crystalline hafnia", "design": {"dopant": "Lu", "codopant": "Ta", "share": 75}, "added_cations_1e14_per_cm2": {"Lu": 1.81, "Ta": 5.44}, "method": "Learned potentials made this structure. NEP89 quenched the two films, and PET-MAD relaxed them, and then, with every mass set to 25 u, melted the middle of the stack at 5000 K, held it at 3200 K for 4.5 ps, cooled it to 1400 K in 9 ps and then to 100 K, and relaxed it. r²SCAN at 500 eV (PAW, Γ point, dipole correction) then relaxed it for up to 12 steps, towards 0.12 eV/Å. Atoms tagged 0 stayed where the potentials put them, and those tagged 2 moved as one body. The undoped stacks' and crystalline oxides' values were calculated beforehand in the DFT code, with the same PAW files. A threshold shift is the vacuum step of a blank, which is the same stack with a layer of HfO₂, less this stack's.", "check_against_measurements": "This method missed its check: for six elements, differences between mean shifts were 0.32 V off, where 0.25 was allowed and predicting no change gives 0.44. That supports a large change's direction, and not its size. The other quantities are unchecked. No measured shift was compared for Lu.", "limits": "There is no silicon channel, gate metal or fixed charge, and the layer was put at the interface by hand. The potentials have no explicit long-range electrostatics. PET-MAD's energies favour large dipoles more than r²SCAN's do, so it probably exaggerates differences between layers. The slab's free faces can set its gap. The melt's height is fixed by an assumed volume for each oxide, which the added thickness mostly repeats.", "note": "This is one small glass. Its step scatters from glass to glass by 0.6 to 1.2 V, depending on the layer, so only the mean of many is a prediction. A state's shares are as the DFT code divides it among the atoms, and another division would give other shares.", "zero_of_the_shifts": "The blank only adds HfO₂ to HfO₂, which should shift nothing, yet its vacuum step lies 0.26 ± 0.05 V from that of the stack with no layer, for an unknown cause. So the zero of these shifts is unsure by about that much, and those from the blank were mostly more negative than the measured ones.", "threshold_shift_of_all_cells_V": {"mean": 0.035, "standard_error": 0.078, "cells": 127, "mean_from_the_stack_with_no_layer": 0.296}, "r2SCAN": {"vacuum_step_hafnia_less_silica_eV": -1.66, "slab_gap_eV": 3.76, "highest_filled_state_shares": {"O": 0.95, "Si": 0.03, "Hf": 0.0, "Ta": 0.0, "Lu": 0.01}, "lowest_empty_state_shares": {"O": 0.41, "Si": 0.0, "Hf": 0.58, "Ta": 0.01, "Lu": 0.0}, "threshold_shift_V": 0.365, "largest_force_left_eV_per_angstrom": 0.218, "dopants": {"Lu": {"effective_coordination_number": 5.14, "oxygen_bond_angstrom": 2.199, "share_of_its_oxygens_on_Si": 0.6, "share_of_its_oxygens_on_Hf": 0.3}, "Ta": {"effective_coordination_number": 4.6, "oxygen_bond_angstrom": 1.908, "share_of_its_oxygens_on_Si": 0.15, "share_of_its_oxygens_on_Hf": 0.7}}, "Si_O_Si_bridges": 42, "oxygens_on_one_Si": 12, "O_O_bonds": 0}, "structure_from_the_learned_potentials": {"cell_angstrom": [10.5, 10.5, 29.0], "elements": "O O Si O O O O Si O O O Si O O O Si O Si Si O O O O O O O Si O Si Si O O O Si O O Si O Si O Si O O O O Si O O Si O Si O O O O Si O O Si O O Si Si O O Si Si O Si Si O O O O Hf O O O O O O O O O Hf Hf O Hf Hf O O Hf O Hf O O O Hf O Hf Hf O O O O O O Hf Hf O O O Hf Hf O O Hf O Hf O O Hf O O O Hf O O O O Hf Hf O Hf O O O Hf O O O O Hf Hf O O Ta O Ta O Ta O O O O Ta O Lu O O O O O O O O Ta Ta Lu O", "tags": "10001001100001100100101100100110101011111001100111110011100001001111001122121112221222121112211211212121222122111212121122221221111222112111212111111111111111111111111111", "positions_angstrom": [[6.286, 9.281, 9.622], [10.329, 9.98, 5.228], [3.38, 1.358, 5.931], [6.757, 5.049, 8.125], [0.793, 9.347, 9.692], [6.169, 8.656, 5.428], [4.841, 9.188, 7.61], [1.14, 5.356, 15.66], [3.507, 4.621, 11.75], [3.032, 5.545, 5.003], [8.821, 7.913, 5.304], [7.364, 7.682, 5.971], [7.902, 3.769, 6.156], [7.607, 7.339, 10.328], [4.561, 0.794, 9.613], [0.332, 0.782, 6.046], [10.494, 8.426, 7.336], [3.894, 2.193, 8.963], [10.331, 9.633, 8.425], [9.469, 2.91, 8.152], [9.046, 4.692, 10.025], [4.723, 3.605, 8.752], [4.662, 5.982, 9.798], [6.652, 1.022, 8.433], [10.488, 4.592, 6.448], [1.016, 7.548, 5.037], [10.156, 3.664, 9.46], [3.54, 8.05, 5.665], [9.413, 3.357, 6.591], [3.353, 8.719, 12.589], [8.048, 2.994, 11.891], [0.295, 0.471, 7.65], [0.084, 2.784, 10.733], [10.304, 8.426, 5.706], [0.531, 9.278, 14.887], [1.853, 0.997, 5.61], [0.785, 9.557, 11.289], [7.315, 8.113, 12.99], [3.311, 2.989, 11.565], [5.634, 6.395, 12.087], [0.512, 2.0, 12.125], [9.912, 2.078, 5.724], [6.963, 6.157, 5.668], [6.513, 4.182, 10.481], [0.881, 4.589, 8.92], [3.625, 4.202, 5.769], [1.872, 6.428, 7.168], [2.307, 9.614, 11.779], [7.574, 8.436, 9.107], [3.026, 8.846, 14.199], [5.637, 4.805, 9.252], [0.156, 0.467, 11.68], [3.558, 1.579, 7.538], [3.666, 2.724, 5.079], [4.755, 2.315, 11.772], [5.569, 10.357, 8.623], [1.221, 6.33, 14.3], [4.324, 0.111, 5.464], [2.386, 6.914, 5.684], [5.187, 4.408, 6.136], [7.48, 7.823, 7.571], [7.136, 6.993, 11.873], [4.714, 9.126, 6.009], [2.556, 3.998, 6.992], [0.048, 8.333, 12.128], [7.992, 4.43, 11.2], [4.22, 6.033, 11.401], [2.064, 2.427, 12.434], [6.7, 4.818, 6.513], [1.29, 4.928, 7.404], [8.049, 5.672, 12.214], [8.837, 9.471, 9.06], [6.419, 5.687, 23.933], [1.169, 8.441, 22.172], [0.544, 2.176, 16.165], [1.161, 5.714, 21.981], [5.813, 9.298, 14.947], [9.644, 9.723, 20.318], [0.362, 6.184, 16.808], [4.673, 8.443, 22.161], [4.672, 0.468, 21.976], [6.42, 0.437, 23.928], [6.655, 1.28, 15.205], [2.917, 5.689, 23.927], [9.922, 9.561, 22.47], [8.168, 1.724, 23.565], [1.482, 8.924, 19.46], [8.168, 6.973, 23.563], [1.051, 3.234, 19.788], [6.508, 4.665, 20.42], [6.343, 6.424, 15.876], [4.669, 1.726, 23.559], [4.668, 3.192, 22.17], [4.313, 1.89, 20.031], [4.421, 7.791, 19.065], [9.919, 8.126, 23.997], [9.566, 7.079, 19.114], [8.017, 1.086, 20.051], [6.417, 8.129, 23.984], [5.159, 6.184, 19.876], [4.669, 6.978, 23.554], [5.045, 3.574, 16.178], [6.417, 2.878, 23.994], [9.998, 1.802, 19.837], [1.165, 3.189, 22.17], [9.916, 5.684, 23.933], [8.175, 8.438, 22.172], [4.742, 1.568, 16.271], [9.914, 4.308, 22.463], [9.916, 2.876, 23.99], [6.322, 2.027, 20.056], [7.105, 8.805, 17.428], [8.198, 8.633, 19.162], [2.916, 4.309, 22.463], [6.12, 0.748, 17.542], [2.922, 8.128, 23.984], [3.302, 4.307, 17.755], [9.922, 0.436, 23.942], [1.096, 7.159, 18.391], [9.082, 7.041, 14.648], [2.917, 2.878, 23.99], [2.922, 9.561, 22.459], [8.175, 0.462, 21.985], [4.67, 5.713, 21.977], [6.799, 9.76, 20.152], [1.167, 1.725, 23.562], [2.924, 0.437, 23.926], [3.049, 3.695, 20.296], [5.046, 5.18, 18.191], [7.819, 4.657, 17.937], [8.288, 5.419, 19.712], [6.419, 4.31, 22.464], [8.166, 3.185, 22.17], [1.166, 6.975, 23.561], [9.94, 4.403, 20.322], [4.148, 0.01, 19.568], [8.166, 5.712, 21.981], [7.288, 7.949, 15.011], [6.985, 7.065, 19.703], [8.455, 9.57, 15.336], [1.165, 0.466, 21.981], [2.25, 5.662, 18.893], [6.426, 9.561, 22.459], [5.12, 9.451, 18.325], [2.103, 1.133, 15.544], [7.577, 4.008, 15.129], [6.585, 4.697, 16.483], [8.588, 0.15, 18.315], [7.786, 0.283, 16.541], [2.048, 1.411, 19.844], [0.74, 0.126, 19.353], [10.226, 2.17, 13.514], [2.675, 5.034, 16.066], [3.251, 7.229, 11.929], [7.026, 0.791, 12.602], [2.266, 9.687, 15.799], [0.768, 0.286, 17.506], [6.49, 1.769, 10.745], [3.925, 10.109, 16.763], [4.778, 9.43, 12.33], [1.276, 3.198, 17.817], [1.995, 8.268, 16.944], [0.411, 3.963, 15.344], [4.309, 1.153, 14.312], [2.786, 2.632, 10.029], [3.954, 2.36, 18.076], [0.084, 7.762, 13.953], [5.601, 0.067, 13.604], [8.194, 2.351, 13.952], [9.092, 1.639, 16.096]]}, "structure_after_r2SCAN": {"cell_angstrom": [10.5, 10.5, 29.0], "elements": "O O Si O O O O Si O O O Si O O O Si O Si Si O O O O O O O Si O Si Si O O O Si O O Si O Si O Si O O O O Si O O Si O Si O O O O Si O O Si O O Si Si O O Si Si O Si Si O O O O Hf O O O O O O O O O Hf Hf O Hf Hf O O Hf O Hf O O O Hf O Hf Hf O O O O O O Hf Hf O O O Hf Hf O O Hf O Hf O O Hf O O O Hf O O O O Hf Hf O Hf O O O Hf O O O O Hf Hf O O Ta O Ta O Ta O O O O Ta O Lu O O O O O O O O Ta Ta Lu O", "tags": "10001001100001100100101100100110101011111001100111110011100001001111001122121112221222121112211211212121222122111212121122221221111222112111212111111111111111111111111111", "positions_angstrom": [[6.304, 9.275, 9.606], [10.329, 9.98, 5.228], [3.38, 1.358, 5.931], [6.757, 5.049, 8.125], [0.87, 9.286, 9.608], [6.169, 8.656, 5.428], [4.841, 9.188, 7.61], [1.5, 5.221, 15.32], [3.515, 4.633, 11.677], [3.032, 5.545, 5.003], [8.821, 7.913, 5.304], [7.364, 7.682, 5.971], [7.902, 3.769, 6.156], [7.621, 7.317, 10.291], [4.556, 0.763, 9.6], [0.332, 0.782, 6.046], [10.494, 8.426, 7.336], [3.916, 2.178, 8.957], [10.331, 9.633, 8.425], [9.469, 2.91, 8.152], [9.067, 4.702, 10.015], [4.723, 3.605, 8.752], [4.678, 6.0, 9.72], [6.629, 1.002, 8.382], [10.488, 4.592, 6.448], [1.016, 7.548, 5.037], [10.174, 3.67, 9.457], [3.54, 8.05, 5.665], [9.413, 3.357, 6.591], [3.443, 8.67, 12.422], [8.114, 2.958, 11.792], [0.295, 0.471, 7.65], [0.148, 2.832, 10.751], [10.304, 8.426, 5.706], [0.725, 8.993, 14.886], [1.853, 0.997, 5.61], [0.92, 9.533, 11.192], [7.318, 8.123, 12.939], [3.383, 3.007, 11.498], [5.615, 6.405, 12.033], [0.672, 1.944, 12.031], [9.912, 2.078, 5.724], [6.963, 6.157, 5.668], [6.526, 4.206, 10.468], [0.894, 4.593, 8.919], [3.625, 4.202, 5.769], [1.872, 6.428, 7.168], [2.442, 9.668, 11.671], [7.59, 8.433, 9.095], [3.175, 8.706, 14.019], [5.645, 4.799, 9.238], [0.278, 0.464, 11.491], [3.558, 1.579, 7.538], [3.666, 2.724, 5.079], [4.841, 2.386, 11.653], [5.559, 10.334, 8.616], [1.473, 6.203, 13.978], [4.324, 0.111, 5.464], [2.386, 6.914, 5.684], [5.187, 4.408, 6.136], [7.48, 7.823, 7.571], [7.121, 6.982, 11.821], [4.714, 9.126, 6.009], [2.556, 3.998, 6.992], [0.182, 8.334, 12.042], [7.999, 4.427, 11.175], [4.216, 6.036, 11.307], [2.185, 2.403, 12.409], [6.7, 4.818, 6.513], [1.29, 4.928, 7.404], [8.022, 5.665, 12.194], [8.851, 9.474, 9.081], [6.831, 5.318, 23.594], [1.581, 8.072, 21.833], [0.836, 2.031, 15.678], [1.573, 5.345, 21.642], [6.052, 9.02, 15.006], [10.044, 9.371, 20.005], [0.716, 6.014, 16.492], [5.085, 8.074, 21.822], [5.084, 0.099, 21.637], [6.831, 0.068, 23.589], [6.986, 0.997, 14.971], [3.329, 5.32, 23.588], [10.334, 9.192, 22.131], [8.579, 1.355, 23.226], [1.907, 8.608, 19.225], [8.58, 6.604, 23.224], [1.453, 2.92, 19.417], [6.913, 4.306, 20.081], [6.484, 6.096, 15.612], [5.081, 1.357, 23.22], [5.08, 2.823, 21.831], [4.708, 1.557, 19.694], [4.835, 7.421, 18.728], [10.331, 7.757, 23.658], [9.97, 6.74, 18.838], [8.42, 0.73, 19.728], [6.829, 7.76, 23.645], [5.556, 5.815, 19.554], [5.081, 6.609, 23.215], [5.295, 3.243, 15.837], [6.829, 2.51, 23.655], [10.4, 1.459, 19.504], [1.577, 2.82, 21.83], [10.328, 5.315, 23.594], [8.587, 8.069, 21.833], [5.089, 1.198, 15.932], [10.326, 3.939, 22.124], [10.328, 2.508, 23.651], [6.725, 1.666, 19.724], [7.582, 8.387, 17.077], [8.601, 8.273, 18.874], [3.327, 3.94, 22.124], [6.483, 0.36, 17.254], [3.334, 7.759, 23.645], [3.642, 3.953, 17.332], [10.334, 0.067, 23.603], [1.502, 6.831, 18.128], [9.25, 6.803, 14.438], [3.328, 2.509, 23.651], [3.334, 9.192, 22.12], [8.586, 0.094, 21.646], [5.082, 5.344, 21.638], [7.2, 9.397, 19.845], [1.579, 1.356, 23.223], [3.335, 0.068, 23.587], [3.442, 3.348, 19.983], [5.383, 4.802, 17.88], [8.148, 4.375, 17.594], [8.684, 5.076, 19.372], [6.831, 3.941, 22.125], [8.577, 2.816, 21.831], [1.578, 6.606, 23.222], [10.328, 4.048, 19.976], [4.53, -0.352, 19.282], [8.578, 5.344, 21.642], [7.529, 7.679, 15.029], [7.376, 6.709, 19.386], [8.726, 9.403, 14.907], [1.576, 0.097, 21.642], [2.591, 5.266, 18.544], [6.837, 9.192, 22.12], [5.443, 9.127, 17.997], [2.434, 0.942, 15.285], [7.82, 3.755, 14.846], [6.819, 4.393, 16.217], [8.979, -0.238, 18.018], [8.17, 0.011, 16.255], [2.447, 1.091, 19.49], [1.141, -0.213, 19.064], [10.458, 1.931, 13.492], [3.027, 4.848, 15.706], [3.203, 7.218, 11.724], [7.212, 0.589, 12.337], [2.48, 9.475, 15.693], [1.173, -0.144, 17.205], [6.531, 1.74, 10.645], [4.173, 9.908, 16.58], [4.942, 9.183, 12.11], [1.652, 2.887, 17.43], [2.448, 7.951, 16.751], [0.748, 3.843, 14.994], [4.723, 0.687, 13.984], [2.788, 2.619, 9.996], [4.351, 2.027, 17.766], [0.255, 7.602, 13.804], [6.025, -0.461, 13.391], [8.368, 2.088, 13.715], [9.409, 1.424, 15.926]]}, "run_times": ["melt and quench of 2 cells with the learned potential PET-MAD, 64 runs (170 atoms): 3,289 to 6,056 s each on 4 vCPUs (AMD EPYC, Intel Xeon).", "r²SCAN relaxation, 127 runs (170 atoms): 133 to 1,243 s each on 16 vCPUs (AMD EPYC, Intel Xeon).", "HSE06 single point, 4 runs (170 atoms): 658 to 1,104 s each on 16 vCPUs (AMD EPYC, Intel Xeon)."]}